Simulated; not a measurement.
{"material": "amorphous SiO₂/largely crystalline HfO₂ with an oxide layer of 75% Ti and 25% V", "family": "dipole layers between amorphous silica and largely crystalline hafnia", "design": {"dopant": "V", "codopant": "Ti", "share": 75}, "added_cations_1e14_per_cm2": {"Ti": 5.44, "V": 1.81}, "method": "Learned potentials made this structure. NEP89 quenched the two films, and PET-MAD relaxed them, and then, with every mass set to 25 u, melted the middle of the stack at 5000 K, held it at 3200 K for 4.5 ps, cooled it to 1400 K in 9 ps and then to 100 K, and relaxed it. r²SCAN at 500 eV (PAW, Γ point, dipole correction) then relaxed it for up to 12 steps, towards 0.12 eV/Å. Atoms tagged 0 stayed where the potentials put them, and those tagged 2 moved as one body. The undoped stacks' and crystalline oxides' values were calculated beforehand in the DFT code, with the same PAW files. A threshold shift is the vacuum step of a blank, which is the same stack with a layer of HfO₂, less this stack's.", "check_against_measurements": "This method missed its check: for six elements, differences between mean shifts were 0.32 V off, where 0.25 was allowed and predicting no change gives 0.44. That supports a large change's direction, and not its size. The other quantities are unchecked. Measured with Ti alone, in other stacks: about +0.25 V for 1 nm of its oxide (Maeng et al., Applied Physics Letters 96, 082905, 2010). No measured shift was compared for V.", "limits": "There is no silicon channel, gate metal or fixed charge, and the layer was put at the interface by hand. The potentials have no explicit long-range electrostatics. PET-MAD's energies favour large dipoles more than r²SCAN's do, so it probably exaggerates differences between layers. The slab's free faces can set its gap. The melt's height is fixed by an assumed volume for each oxide, which the added thickness mostly repeats.", "note": "This is one small glass. Its step scatters from glass to glass by 0.6 to 1.2 V, depending on the layer, so only the mean of many is a prediction. A state's shares are as the DFT code divides it among the atoms, and another division would give other shares.", "zero_of_the_shifts": "The blank only adds HfO₂ to HfO₂, which should shift nothing, yet its vacuum step lies 0.26 ± 0.05 V from that of the stack with no layer, for an unknown cause. So the zero of these shifts is unsure by about that much, and those from the blank were mostly more negative than the measured ones. This layer's mean shift is negative from the blank and positive from the stack with no layer, so the calculation doesn't show which way it moves a threshold.", "threshold_shift_of_all_cells_V": {"mean": -0.18, "standard_error": 0.066, "cells": 126, "mean_from_the_stack_with_no_layer": 0.095}, "r2SCAN": {"vacuum_step_hafnia_less_silica_eV": -1.526, "slab_gap_eV": 2.251, "highest_filled_state_shares": {"O": 0.96, "Si": 0.0, "Hf": 0.04, "V": 0.0, "Ti": 0.0}, "lowest_empty_state_shares": {"O": 0.25, "Si": 0.0, "Hf": 0.03, "V": 0.64, "Ti": 0.08}, "threshold_shift_V": -0.176, "largest_force_left_eV_per_angstrom": 0.108, "dopants": {"Ti": {"effective_coordination_number": 4.32, "oxygen_bond_angstrom": 1.881, "share_of_its_oxygens_on_Si": 0.32, "share_of_its_oxygens_on_Hf": 0.56}, "V": {"effective_coordination_number": 4.16, "oxygen_bond_angstrom": 1.735, "share_of_its_oxygens_on_Si": 0.22, "share_of_its_oxygens_on_Hf": 0.44}}, "Si_O_Si_bridges": 41, "oxygens_on_one_Si": 14, "O_O_bonds": 0}, "structure_from_the_learned_potentials": {"cell_angstrom": [10.5, 10.5, 29.0], "elements": "O O O O O Si Si Si Si O Si Si O O O O O O O O Si Si O O Si Si O O O O Si O O Si Si O O Si O O Si Si Si Si O Si O O O O O O Si Si O O O Si O O O O O Si O O O O O Si O O Hf O Hf Hf Hf Hf O O O O O O O O O O O Hf O O O O O O O O O O O O O O Hf Hf Hf O O O O O Hf Hf Hf O O O O O Hf Hf Hf Hf Hf Hf O Hf O Hf Hf O O O O O Hf Hf O O Hf O O O O V O Ti Ti O O O V O Ti Ti O O Ti O O O O O O O O O Ti", "tags": "0110100111100100111001010110001111000011111110111000011100000000001110012211112111212112212221211212122112122121212112121221222211221111212221121111111111111111111111111", "positions_angstrom": [[1.5, 6.109, 8.561], [0.221, 1.179, 14.048], [0.559, 9.698, 11.857], [9.453, 1.032, 5.234], [9.634, 7.636, 12.757], [4.208, 8.184, 6.239], [9.647, 2.476, 6.029], [6.622, 8.264, 16.275], [9.852, 8.633, 11.474], [4.152, 9.749, 10.919], [6.903, 4.324, 9.449], [3.072, 6.487, 8.428], [7.533, 4.379, 7.93], [10.237, 1.323, 18.52], [8.498, 3.562, 5.616], [2.8, 2.696, 7.553], [2.088, 1.413, 9.782], [0.429, 3.428, 9.871], [5.542, 7.62, 11.617], [9.347, 2.106, 7.592], [7.524, 4.675, 6.344], [9.666, 4.368, 10.236], [7.769, 8.031, 7.673], [1.598, 3.257, 20.12], [6.704, 9.218, 7.703], [0.04, 6.766, 8.89], [9.973, 5.126, 11.61], [3.265, 4.152, 5.469], [8.193, 6.123, 5.959], [9.105, 8.671, 5.433], [1.7, 2.753, 10.605], [4.05, 5.289, 14.768], [9.006, 0.799, 9.759], [4.608, 3.529, 11.253], [9.963, 10.041, 5.745], [0.976, 9.902, 5.226], [5.645, 8.907, 6.518], [2.952, 1.328, 8.418], [6.456, 0.6, 10.619], [7.701, 8.801, 15.137], [5.149, 6.308, 10.756], [4.514, 8.758, 12.191], [8.032, 0.574, 11.076], [0.684, 2.694, 13.61], [9.564, 5.529, 9.139], [2.338, 2.895, 5.996], [8.232, 1.64, 12.308], [3.794, 6.61, 9.89], [6.417, 5.842, 9.827], [3.351, 7.867, 7.592], [0.69, 3.065, 5.864], [9.98, 10.101, 7.368], [4.397, 5.188, 6.107], [5.214, 10.364, 9.85], [5.869, 9.108, 9.074], [1.21, 2.48, 12.11], [5.934, 4.643, 5.904], [2.359, 10.478, 5.841], [3.961, 5.355, 7.675], [3.424, 9.337, 5.419], [2.252, 0.192, 7.473], [2.692, 1.472, 5.246], [4.458, 0.77, 8.681], [8.807, 7.499, 6.566], [10.143, 7.243, 7.429], [4.354, 6.725, 5.492], [10.335, 7.862, 10.1], [8.178, 3.736, 10.292], [5.65, 3.374, 9.959], [9.003, 0.622, 8.149], [7.481, 0.161, 7.719], [8.489, 9.529, 11.449], [3.96, 4.942, 23.345], [5.11, 3.191, 23.77], [2.524, 8.545, 19.648], [7.427, 0.577, 16.155], [9.874, 3.047, 17.304], [0.005, 9.734, 17.718], [10.36, 3.2, 23.774], [1.002, 8.054, 18.47], [4.112, 0.991, 15.39], [6.489, 3.301, 20.065], [2.668, 3.198, 23.721], [9.239, 10.42, 16.379], [5.43, 4.942, 21.956], [5.8, 9.691, 16.405], [9.978, 7.88, 16.625], [5.429, 8.444, 21.954], [10.356, 10.199, 23.769], [3.701, 9.949, 16.739], [7.914, 10.198, 23.719], [7.956, 8.447, 21.762], [5.431, 1.445, 21.951], [1.204, 6.089, 13.646], [2.665, 10.195, 23.716], [6.981, 1.487, 17.959], [6.7, 6.63, 20.126], [2.709, 1.45, 21.762], [1.87, 3.266, 14.536], [2.707, 8.449, 21.757], [2.697, 0.222, 13.357], [5.107, 10.194, 23.766], [5.104, 6.692, 23.769], [9.132, 6.608, 19.204], [2.831, 6.872, 14.554], [1.295, 10.2, 22.244], [5.289, 2.997, 18.432], [7.958, 4.946, 21.764], [10.356, 6.696, 23.77], [6.597, 4.608, 17.715], [7.913, 6.7, 23.72], [6.954, 4.06, 14.281], [6.548, 3.194, 22.244], [8.27, 1.181, 19.586], [1.298, 3.2, 22.246], [3.87, 4.468, 19.138], [8.603, 2.384, 15.808], [7.96, 1.45, 21.763], [6.863, 10.197, 20.12], [7.917, 3.198, 23.721], [1.91, 1.555, 18.957], [3.958, 8.443, 23.342], [9.208, 8.447, 23.347], [7.717, 4.962, 19.396], [6.544, 6.694, 22.245], [9.211, 4.946, 23.348], [2.664, 6.699, 23.712], [3.963, 1.444, 23.345], [9.591, 4.993, 17.14], [5.796, 4.935, 15.694], [6.546, 10.195, 22.244], [0.179, 8.449, 21.957], [2.203, 6.637, 20.28], [8.885, 3.259, 19.11], [5.932, 6.905, 15.828], [3.856, 1.615, 18.572], [9.212, 1.449, 23.348], [7.691, 8.369, 19.624], [0.181, 1.453, 21.958], [2.709, 4.944, 21.76], [1.293, 6.698, 22.241], [7.3, 8.15, 17.722], [9.839, 3.637, 13.759], [0.179, 4.948, 21.955], [9.18, 9.768, 19.278], [1.114, 10.269, 13.422], [4.878, 5.053, 11.78], [10.057, 5.717, 13.292], [10.4, 6.462, 17.87], [1.831, 0.095, 17.381], [6.658, 1.347, 14.46], [4.711, 2.391, 12.429], [2.381, 4.894, 19.785], [1.44, 2.946, 17.24], [4.737, 0.98, 13.731], [2.599, 4.035, 16.02], [9.026, 6.339, 14.748], [5.225, 9.8, 13.243], [9.388, 8.06, 14.845], [1.57, 10.297, 20.045], [3.084, 3.589, 10.653], [3.343, 7.927, 12.926], [1.931, 5.632, 16.159], [3.987, 9.027, 18.515], [1.257, 5.264, 18.581], [0.659, 9.004, 14.48], [3.165, 8.387, 15.783], [4.467, 3.633, 16.623], [8.02, 2.66, 13.953]]}, "structure_after_r2SCAN": {"cell_angstrom": [10.5, 10.5, 29.0], "elements": "O O O O O Si Si Si Si O Si Si O O O O O O O O Si Si O O Si Si O O O O Si O O Si Si O O Si O O Si Si Si Si O Si O O O O O O Si Si O O O Si O O O O O Si O O O O O Si O O Hf O Hf Hf Hf Hf O O O O O O O O O O O Hf O O O O O O O O O O O O O O Hf Hf Hf O O O O O Hf Hf Hf O O O O O Hf Hf Hf Hf Hf Hf O Hf O Hf Hf O O O O O Hf Hf O O Hf O O O O V O Ti Ti O O O V O Ti Ti O O Ti O O O O O O O O O Ti", "tags": "0110100111100100111001010110001111000011111110111000011100000000001110012211112111212112212221211212122112122121212112121221222211221111212221121111111111111111111111111", "positions_angstrom": [[1.5, 6.109, 8.561], [0.447, 1.062, 14.07], [0.626, 9.686, 11.826], [9.453, 1.032, 5.234], [9.764, 7.596, 12.727], [4.208, 8.184, 6.239], [9.647, 2.476, 6.029], [6.776, 8.068, 16.028], [9.923, 8.61, 11.456], [4.212, 9.753, 10.925], [6.883, 4.274, 9.42], [3.072, 6.487, 8.428], [7.533, 4.379, 7.93], [10.462, 1.064, 18.192], [8.498, 3.562, 5.616], [2.8, 2.696, 7.553], [2.083, 1.389, 9.767], [0.438, 3.438, 9.848], [5.621, 7.582, 11.554], [9.347, 2.106, 7.592], [7.524, 4.675, 6.344], [9.622, 4.308, 10.195], [7.769, 8.031, 7.673], [1.864, 2.987, 19.828], [6.704, 9.218, 7.703], [0.04, 6.748, 8.88], [9.774, 4.989, 11.632], [3.265, 4.152, 5.469], [8.193, 6.123, 5.959], [9.105, 8.671, 5.433], [1.695, 2.731, 10.568], [4.071, 5.201, 14.703], [9.07, 0.75, 9.748], [4.606, 3.508, 11.217], [9.963, 10.041, 5.745], [0.976, 9.902, 5.226], [5.645, 8.907, 6.518], [2.952, 1.328, 8.418], [6.517, 0.581, 10.614], [7.807, 8.635, 14.867], [5.168, 6.273, 10.723], [4.603, 8.709, 12.144], [8.099, 0.515, 11.042], [0.849, 2.58, 13.572], [9.556, 5.523, 9.157], [2.338, 2.895, 5.996], [8.408, 1.592, 12.237], [3.806, 6.6, 9.884], [6.428, 5.793, 9.803], [3.351, 7.867, 7.592], [0.69, 3.065, 5.864], [9.98, 10.101, 7.368], [4.397, 5.188, 6.107], [5.246, 10.375, 9.838], [5.88, 9.106, 9.073], [1.185, 2.349, 12.034], [5.934, 4.643, 5.904], [2.359, 10.478, 5.841], [3.961, 5.355, 7.675], [3.424, 9.337, 5.419], [2.252, 0.192, 7.473], [2.692, 1.472, 5.246], [4.458, 0.77, 8.681], [8.807, 7.499, 6.566], [10.143, 7.243, 7.429], [4.354, 6.725, 5.492], [10.368, 7.849, 10.082], [8.156, 3.625, 10.209], [5.611, 3.344, 9.9], [9.003, 0.622, 8.149], [7.481, 0.161, 7.719], [8.544, 9.48, 11.444], [4.247, 4.664, 23.032], [5.397, 2.913, 23.457], [2.816, 8.289, 19.366], [7.677, 0.31, 15.897], [10.114, 2.824, 17.12], [0.264, 9.48, 17.447], [10.647, 2.922, 23.461], [1.288, 7.808, 18.201], [4.336, 0.909, 15.264], [6.732, 3.058, 19.738], [2.955, 2.92, 23.408], [9.497, 10.041, 16.009], [5.718, 4.664, 21.643], [6.01, 9.514, 16.21], [10.201, 7.644, 16.46], [5.716, 8.166, 21.641], [10.644, 9.921, 23.456], [3.963, 9.824, 16.573], [8.202, 9.92, 23.407], [8.244, 8.169, 21.449], [5.718, 1.167, 21.638], [1.344, 5.949, 13.373], [2.952, 9.917, 23.404], [7.206, 1.218, 17.688], [6.994, 6.332, 19.8], [2.996, 1.172, 21.449], [2.143, 3.138, 14.342], [2.994, 8.171, 21.444], [2.875, 0.143, 13.248], [5.394, 9.916, 23.454], [5.392, 6.414, 23.456], [9.45, 6.49, 19.029], [2.872, 6.792, 14.429], [1.582, 9.922, 21.931], [5.565, 2.722, 18.132], [8.245, 4.668, 21.452], [10.643, 6.418, 23.457], [6.8, 4.344, 17.397], [8.2, 6.423, 23.407], [7.112, 3.942, 14.132], [6.836, 2.916, 21.931], [8.503, 0.902, 19.309], [1.586, 2.923, 21.933], [4.12, 4.199, 18.853], [8.828, 2.124, 15.669], [8.247, 1.172, 21.45], [7.112, 9.92, 19.826], [8.204, 2.92, 23.408], [2.172, 1.305, 18.659], [4.245, 8.165, 23.03], [9.495, 8.169, 23.035], [8.08, 4.728, 18.979], [6.832, 6.416, 21.932], [9.498, 4.668, 23.036], [2.951, 6.421, 23.4], [4.25, 1.166, 23.032], [9.545, 4.754, 17.235], [5.909, 4.776, 15.504], [6.833, 9.917, 21.931], [0.467, 8.171, 21.645], [2.527, 6.365, 19.965], [9.137, 2.932, 18.946], [6.044, 6.737, 15.591], [4.105, 1.319, 18.222], [9.499, 1.171, 23.036], [7.958, 8.087, 19.331], [0.468, 1.175, 21.645], [2.996, 4.666, 21.447], [1.581, 6.42, 21.928], [7.524, 7.885, 17.428], [10.048, 3.543, 13.835], [0.466, 4.67, 21.643], [9.423, 9.518, 18.973], [1.305, 10.171, 13.366], [4.894, 5.025, 11.755], [10.158, 5.595, 13.255], [10.675, 6.244, 17.659], [2.051, -0.101, 17.095], [6.851, 1.217, 14.321], [4.779, 2.359, 12.361], [2.65, 4.623, 19.51], [1.65, 2.764, 17.004], [4.889, 0.896, 13.608], [2.768, 3.97, 15.824], [9.186, 6.257, 14.688], [5.369, 9.686, 13.209], [9.565, 8.012, 14.721], [1.829, 10.034, 19.734], [3.068, 3.575, 10.664], [3.418, 7.869, 12.835], [1.873, 5.512, 15.951], [4.286, 8.83, 18.301], [1.472, 5.002, 18.336], [0.938, 8.843, 14.385], [3.36, 8.252, 15.66], [4.611, 3.462, 16.394], [8.187, 2.544, 13.861]]}, "run_times": ["melt and quench of 2 cells with the learned potential PET-MAD, 64 runs (169 atoms): 1,965 to 6,290 s each on 4 vCPUs (AMD EPYC, Intel Xeon).", "r²SCAN relaxation, 128 runs (169 atoms): 113 to 1,026 s each on 16 vCPUs (AMD EPYC, Intel Xeon).", "HSE06 single point, 4 runs (169 atoms): 698 to 1,092 s each on 16 vCPUs (AMD EPYC, Intel Xeon)."]}